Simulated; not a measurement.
{"formula": "Cu3TeS3F", "space_group": "R3m", "property": "relaxed structure and formation energy", "method": {"name": "r²SCAN", "program": "dft", "known_error": "On compounds other than oxides and halides in our tests, it missed measured formation enthalpies by 0.06 eV per atom and volumes by 1.6% on average. Its competing phases and elements may have used any of our builds. Put on one zero, their energies agreed within 0.13 meV per atom in nine of ten, but about one magnetic run in fifty ended in another state."}, "notes": ["A learned potential took the relaxation's first steps, and DFT finished it. No distortion of lower symmetry was looked for, except any that an order of spins or orbitals brings, so the crystal may be unstable against one.", "The values with spin–orbit coupling rest on a further run, with no atom moved. All the others leave it out.", "The hull is built from a list of measured and predicted phases of these elements, in the same method. Most of those were relaxed by a learned potential and then loosely by DFT, which in a few left the potential's cell as it was.", "In our tests the cohesive energies of 22 transition metals missed by 0.4 eV per atom on average, and a compound carries its elements' errors in proportion.", "The formation energy is relative to fcc Cu, trigonal Te, orthorhombic S₈ and F₂ molecules.", "Our list of phases has no other structure of this formula, so none was compared.", "r²SCAN puts Cu's and Ag's filled d levels too high, so such a compound's gap is typically 0.6 to 1.1 eV too narrow, and can close."], "caution": "Some of these results are doubtful; see the notes after them.", "values": {"formation_energy_eV_per_atom": -0.477, "energy_above_hull_meV_per_atom": 91, "cohesive_energy_eV_per_atom": 3.44, "band_gap_eV": 0.59, "gap_is_direct": false, "least_direct_gap_eV": 0.96, "density_g_per_cm3": 4.87, "volume_Å3_per_atom": 18.48, "magnetic_order": "none", "formation_energy_with_spin_orbit_eV_per_atom": -0.473, "band_gap_with_spin_orbit_eV": 0.57, "least_direct_gap_with_spin_orbit_eV": 0.83, "dimensions_of_bonding": 3, "is_polar": true, "nearest_neighbours_Å": {"Cu–F": 2.17, "Cu–S": 2.25, "Te–S": 2.41}, "neighbours": {"Cu": "1 F at 2.17 Å and 3 S (2 at 2.25 and 1 at 2.27 Å) [CuFS₃ tetrahedron, uneven bonds, angles 91 to 120°]", "Te": "3 S at 2.41 Å [TeS₃ trigonal pyramid]", "S": "3 Cu (2 at 2.25 and 1 at 2.27 Å) and 1 Te at 2.41 Å", "F": "3 Cu at 2.17 Å"}, "shortest_distances_of_other_pairs_Å": {"Cu–Cu": 3.43}, "lowest_mixture_of_other_formulas": [{"formula": "CuS", "space_group": "R-3m", "share_of_atoms": 0.75, "formation_energy_eV_per_atom": -0.293, "structure_is_from": "our own calculations"}, {"formula": "TeF4", "space_group": "P2_12_12_1", "share_of_atoms": 0.156, "formation_energy_eV_per_atom": -2.231, "structure_is_from": "the Materials Project"}, {"formula": "Te", "share_of_atoms": 0.094}], "energy_above_that_mixture_meV_per_atom": 91}, "structure": {"cell": {"a": 7.176, "c": 9.945}, "sites": [["Cu", "9b", 0.1592, 0.8408, 0], ["Te", "3a", 0, 0, 0.6603], ["S", "9b", 0.1719, 0.8281, 0.7723], ["F", "3a", 0, 0, 0.3532]], "relaxed_in": "r²SCAN", "before_relaxation": {"source": "a calculated one from the Open Quantum Materials Database", "space_group": "R3m", "cell": {"a": 7.242, "c": 9.947}, "sites": [["Cu", "9b", 0.158, 0.842, 0], ["Te", "3a", 0, 0, 0.659], ["S", "9b", 0.1716, 0.8284, 0.7715], ["F", "3a", 0, 0, 0.3552]]}}, "notes_on_the_results": {"notes": ["With a gap as narrow as this crystal's, r²SCAN can put the wrong valley lowest, as it does in Ge.", "Through its 3 S and 1 F, Cu shares corners with 8 Cu (Cu–S/F–Cu 99 to 120°) and 3 Te. Through its 3 S, Te shares corners with 9 Cu.", "The CuS in the mixture lies 8 meV per atom below a measured form, which is in space group P6_3/mmc (COD 9009723).", "No moments survive from a start with parallel spins.", "The band gap is indirect, from the zone-boundary point k = (0, 0, 1.5) to the zone-boundary point k = (0.5, 0, 0.5). The least direct gap lies at a point near k = (0.23, 0, 0.03). Here k is in the reciprocal axes of the conventional cell."]}, "run_times": {"relaxation_and_ground_state": ["The learned potential PET-MAD, first guess at the structure, which DFT may not use (8 atoms): 12 s on 4 vCPUs (AMD EPYC).", "r²SCAN single point, 4 runs (8 atoms): from 7 s (80 k-points, spin-polarised) to 15 s (400 k-points) on 4 vCPUs (AMD EPYC), summing to 37 s.", "r²SCAN relaxation (8 atoms, 112 k-points, 6 steps): 11 s on 4 vCPUs (AMD EPYC).", "r²SCAN single point with band energies, 2 runs (8 atoms, 175 k-points): 10 s (bands at 28 k-points) and 16 s (bands at 100 k-points) on 4 vCPUs (AMD EPYC).", "r²SCAN+SOC single point with band energies (8 atoms, 108 k-points, bands at 11 k-points): 19 s on 4 vCPUs (AMD EPYC).", "Together these used 7.0 vCPU-minutes."]}}